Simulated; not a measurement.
{"formula": "Ca6PdGe2", "space_group": "P-62m", "property": "Bader charges", "method": {"name": "r²SCAN, with Bader's analysis of the density", "program": "our DFT code", "known_error": "In our tests on over 100 crystals, our DFT code's and VASP's mean charges of an element differed by 0.01 e in the median, and by about 0.3 e at most, in perchlorates, where our DFT code's match a calculation with all the electrons."}, "notes": ["Sites are numbered by element in the order of the structure's list, and are given only where an element's atoms differ by 0.05 e or more.", "A Bader charge is not an oxidation state: in a salt it's usually smaller, and in an alloy it also counts how the atoms share the space.", "Our own script averages the atoms' charges, and gives any maximum of the density on a bond between two like atoms of a non-metal or metalloid to those atoms.", "The remaining notes are on the crystal's structure and ground state.", "r²SCAN can give a metal moments that are too large, or that the real one lacks, and can choose the wrong order."], "caution": "Some of these results are doubtful; see the notes after them.", "values": {"mean_charges_e": null}, "structure": {"cell": {"a": 7.956, "c": 4.55}, "sites": [["Ca", "3f", 0.418, 0, 0], ["Ca", "3g", 0.7424, 0, 0.5], ["Pd", "1a", 0, 0, 0], ["Ge", "2d", "1/3", "2/3", 0.5]], "relaxed_in": "r²SCAN", "starting_structure": "a calculated one from the Open Quantum Materials Database"}, "ground_state": {"method": "r²SCAN", "program": "our DFT code", "energy_above_hull_meV_per_atom": 104, "magnetic_order": "ferrimagnetic", "kind_of_order_is_decided_in_this_method": false}, "notes_on_the_results": {"notes": ["A run for this analysis departs from the ground state's: a moment differs by 0.22 μB. So one of the two isn't converged, or they are in different states. For that reason its figures, which follow, don't count as the crystal's values.", "Bader charges, in e, as each element's mean: Ca +1.27, Pd −2.69 and Ge −2.48.", "Where an element's atoms differ, their charges by site are: Ca1 +1.32 and Ca2 +1.23.", "The atoms' regions have mean volumes, in Å³, of: Ca 16.7, Pd 51.4 and Ge 49.1.", "The remaining notes are on the crystal's structure and ground state.", "The magnetic order is undecided, since the lowest states are too close to rank with confidence."]}, "run_times": {"this_property": ["Our DFT code, r²SCAN single point with Bader charges (18 atoms, 294 k-points, spin-polarised): 4.4 min on 16 vCPUs (Intel Xeon)."]}}